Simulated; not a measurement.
{"formula": "Be4Si2O7(OH)2", "space_group": "Cmc2_1", "property": "relaxed structure and ground state", "method": {"name": "BLYP", "program": "dft", "in_general": "The crystal is relaxed with density functional theory in a plane-wave PAW code, using BLYP, a GGA functional, with spin. DFT starts from a learned potential's guess (PET-MAD or PET-OMat) where that lies near the starting structure, and from the starting structure too where the guess goes far. A few collinear magnetic orders are tried wherever a moment survives, and the relaxation keeps the starting symmetry unless such an order lowers it. All this is at 0 K, for perfectly ordered crystals, without zero-point energy, spin–orbit coupling, a Hubbard U or long-range dispersion forces."}, "values": {"volume_Å3_per_atom": 9.46, "density_g_per_cm3": 2.46, "formation_energy_eV_per_atom": -2.595, "band_gap_eV": 5.71, "least_direct_gap_eV": 5.83, "magnetic_order": "none"}, "structure": {"cell": {"a": 8.849, "b": 15.624, "c": 4.653}, "sites": [["Be", "8b", 0.1747, 0.0513, 0], ["Be", "8b", 0.1758, 0.281, 0.4945], ["H", "4a", 0, 0.1293, 0.8105], ["H", "4a", 0, 0.2036, 0.2967], ["Si", "8b", 0.1765, 0.3847, 0.9961], ["O", "4a", 0, 0.0829, 0.9493], ["O", "4a", 0, 0.2494, 0.4382], ["O", "4a", 0, 0.4104, 0.9436], ["O", "8b", 0.2128, 0.2919, 0.8404], ["O", "8b", 0.2152, 0.0421, 0.3461], ["O", "8b", 0.216, 0.3747, 0.3399]], "relaxed_in": "BLYP", "starting_structure": "a measured one from the Crystallography Open Database", "before_relaxation": {"space_group": "Cmc2_1", "cell": {"a": 8.713, "b": 15.268, "c": 4.568}, "sites": [["Be", "8b", 0.1726, 0.0525, 0], ["Be", "8b", 0.1736, 0.2798, 0.4947], ["H", "4a", 0, 0.1325, 0.7968], ["H", "4a", 0, 0.2006, 0.2641], ["Si", "8b", 0.1749, 0.3859, 0.9978], ["O", "4a", 0, 0.0876, 0.9416], ["O", "4a", 0, 0.2447, 0.4315], ["O", "4a", 0, 0.4153, 0.9354], ["O", "8b", 0.2062, 0.2909, 0.845], ["O", "8b", 0.2095, 0.043, 0.3503], ["O", "8b", 0.2101, 0.3757, 0.3438]]}}, "measured": ["Measured at an unlisted temperature: a = 8.713 Å, b = 15.268 Å and c = 4.568 Å (Downs and Ross, American Mineralogist 72, 979, 1987; COD 9001104). The relaxed volume is 5.9% larger. In the measured cell, the relaxed fractional coordinates put every atom but H within 0.09 Å of its measured place, and every H within 0.16 Å. A measured place of H is often rough, above all where it was found with X-rays, which hardly see H and put it too near the atom that it is bonded to."], "notes_on_the_results": {"notes": ["Relaxed Be₄Si₂O₇(OH)₂: space group Cmc2_1, 34 atoms in the primitive cell, 9.46 Å³ per atom, 2.46 g/cm³", "Neighbours: Be1 and Be2 have 4 O at 1.64 to 1.68 Å [BeO₄ tetrahedron, angles 106 to 114°]. H1 has 1 O at 0.97 Å, and faces 1 O at 2.55 Å (O–H···O 179°). H2 has 1 O at 0.97 Å, and faces 1 O at 2.48 Å (O–H···O 178°). Si has 4 O (1 at 1.63 and 3 at 1.65 Å) [SiO₄ tetrahedron]. O1 and O2 have 1 H at 0.97 Å and 2 Be at 1.64 to 1.65 Å (Be–O–Be 140 to 141°). O3 has 2 Si at 1.63 Å (146° apart). O4, O5 and O6 have 2 Be at 1.65 to 1.68 Å and 1 Si at 1.65 Å. The shortest Be–Be distance is 2.83 Å, Be–Si 2.83 Å and Si–Si 3.12 Å.", "Formation energy: −2.595 eV per atom, from hcp Be (space group P6_3/mmc), H₂ molecules, Si (space group Fd-3m) and O₂ molecules.", "Magnetism: no moments survive from a start with parallel spins.", "Band gap (BLYP): 5.71 eV, indirect, from a point near k = (0.51, 0.19, 0.38) to Γ. The least direct gap is 5.83 eV, at Γ. Here k is in the reciprocal axes of the conventional cell."]}, "run_times": {"this_calculation": ["The learned potential PET-MAD, first guess at the structure, which DFT may not use (34 atoms): 13 s on 4 vCPUs (AMD EPYC).", "BLYP single point, 2 runs (34 atoms): 12 s (32 k-points, spin-polarised) and 16 s (120 k-points) on 4 vCPUs (AMD EPYC).", "BLYP relaxation (34 atoms, 32 k-points, 8 steps): 15 s on 4 vCPUs (AMD EPYC).", "BLYP single point with band energies (34 atoms, 32 k-points, bands at 58 k-points): 11 s on 16 vCPUs (AMD EPYC).", "BLYP single point with band energies (34 atoms, 32 k-points, bands at 19 k-points): 11 s on 4 vCPUs (AMD EPYC).", "Together these used 7.4 vCPU-minutes."]}}